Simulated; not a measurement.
{"formula": "WNi6Cu", "space_group": "P4/mmm", "property": "Bader charges", "method": {"name": "r²SCAN, with Bader's analysis of the density", "program": "our DFT code", "known_error": "In our tests on over 100 crystals, our DFT code's and VASP's mean charges of an element differed by 0.01 e in the median, and by about 0.3 e at most, in perchlorates, where our DFT code's match a calculation with all the electrons."}, "notes": ["Sites are numbered by element in the order of the structure's list, and are given only where an element's atoms differ by 0.05 e or more.", "A Bader charge is not an oxidation state: in a salt it's usually smaller, and in an alloy it also counts how the atoms share the space.", "Our own script averages the atoms' charges, and gives any maximum of the density on a bond between two like atoms of a non-metal or metalloid to those atoms.", "Electrons between the atoms, as in an electride, count as an atom's unless the density has a maximum there.", "The values leave out spin–orbit coupling."], "caution": "The crystal's structure or ground state is in some doubt; see the notes after the results.", "values": {"mean_charges_e": {"W": 0.88, "Ni": -0.15, "Cu": 0.02}, "charges_of_unlike_sites_e": {"Ni1": -0.25, "Ni2": -0.04, "Ni3": -0.15}, "mean_basin_volumes_Å3": {"W": 13.0, "Ni": 10.9, "Cu": 10.8}}, "structure": {"cell": {"a": 3.573, "c": 6.972}, "sites": [["W", "1a", 0, 0, 0], ["Ni", "1c", 0.5, 0.5, 0], ["Ni", "1d", 0.5, 0.5, 0.5], ["Ni", "4i", 0, 0.5, 0.251], ["Cu", "1b", 0, 0, 0.5]], "relaxed_in": "r²SCAN", "starting_structure": "a calculated one from the Alexandria database"}, "ground_state": {"method": "r²SCAN", "program": "our DFT code", "energy_above_hull_meV_per_atom": 12, "magnetic_order": "ferromagnetic"}, "notes_on_the_results": {"notes": ["The remaining notes are on the crystal's structure and ground state.", "DFT often gives a metal weak moments that the real one lacks, so this one's may not be real."]}, "run_times": {"this_property": ["Our DFT code, r²SCAN single point with Bader charges (8 atoms, 968 k-points, spin-polarised): 1.9 min on 4 vCPUs (AMD EPYC)."]}}